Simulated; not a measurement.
{"formula": "Cs2SeO4", "space_group": "Pnma", "property": "refractive index and optical absorption", "method": {"name": "r²SCAN by independent particles, moved to HSE06's gap, without excitons, local fields, phonons or spin–orbit coupling", "program": "dft", "known_error": "In our tests on 54 crystals with direct gaps over 1.2 eV, it missed the refractive index measured below the gap by 3% on average, while Abbe numbers were about a quarter too high, and absorption near the edge was often only half the measured."}, "notes": ["The onsets share the error of HSE06's gap. In our tests on 19 crystals other than halides to which it gave over 6 eV, HSE06 missed the measured gap, mostly an edge of absorption, by 0.65 eV on average, and was usually too narrow.", "The remaining notes are on the crystal's structure and ground state.", "The gap in r²SCAN is typically 20 to 30% too narrow, by our tests."], "caution": "The crystal's structure or ground state is in some doubt; see the notes after the results.", "values": {"refractive_index_at_long_wavelengths": 1.64, "electronic_permittivity": 2.68, "refractive_index_at_589_nm": 1.65, "refractive_index_at_589_nm_by_polarisation": {"along a": 1.66, "along b": 1.65, "along c": 1.65}, "birefringence_at_long_wavelengths": 0.007, "birefringence_at_589_nm": 0.008, "abbe_number": 58, "onset_of_direct_absorption_at_1_per_μm_eV": 7.0, "onset_above_band_gap_eV": 0.93, "onset_of_direct_absorption_at_10_per_μm_eV": 7.27, "direct_absorption_at_589_nm_per_μm": 0, "efficiency_of_an_ideal_solar_cell_0.5_μm_thick_by_direct_absorption_percent": 0.0}, "measured": ["Measured: refractive index 1.59 (at 589 nm).", "Measured: refractive index 1.595."], "structure": {"cell": {"a": 8.415, "b": 6.436, "c": 11.296}, "sites": [["Cs", "4c", 0.0114, 0.25, 0.2028], ["Cs", "4c", 0.3264, 0.25, 0.9094], ["Se", "4c", 0.2649, 0.25, 0.5808], ["O", "4c", 0.2011, 0.25, 0.4422], ["O", "4c", 0.4605, 0.25, 0.5858], ["O", "8d", 0.1955, 0.0405, 0.6477]], "relaxed_in": "r²SCAN", "starting_structure": "a measured one from the Crystallography Open Database"}, "ground_state": {"method": "r²SCAN", "program": "dft", "energy_above_hull_meV_per_atom": 0, "magnetic_order": "none"}, "notes_on_the_results": {"notes": ["Every transition is moved up by 1.17 eV, which makes the least direct gap 6.09 eV, as in HSE06. That is also its band gap, to within 0.02 eV.", "The transition across r²SCAN's least direct gap, at Γ, is forbidden or nearly so: its Kane energy 2|p|²/m is under 0.01 eV. The first transition at that point whose mean Kane energy is 1 eV or more lies 0.94 eV higher.", "Direct absorption that is under 1 per μm, but can still matter in a thick piece, begins at the least direct gap of 6.09 eV.", "The polarisations' onsets lie close together: their spread, from where one reaches 1 per μm to where all do, is 0.03 eV.", "Up to 13 eV, the mean ε₂, smoothed, has peaks of 4.4 at 8.2 eV, 2.6 at 8.9 eV and 3.0 at 11.6 eV.", "The remaining notes are on the crystal's structure and ground state.", "Learned potentials relaxed some other structures of this formula and put them higher, and DFT didn't calculate them, so one may still be lower."]}, "run_times": {"this_property": ["HSE06 single point with band energies (28 atoms, 12 k-points, bands at 7 k-points): 61 s on 16 vCPUs (AMD EPYC).", "r²SCAN single point with independent-particle optics, 2 runs (28 atoms, 36 k-points): 45 s (1 k-point for the optics, 67 empty bands) and 16 min (115 empty bands) on 4 vCPUs (AMD EPYC).", "Together these used 82 vCPU-minutes."]}}